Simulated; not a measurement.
{"formula": "Ag4Se2F", "space_group": "Cmcm", "property": "Bader charges", "method": {"name": "r²SCAN, with Bader's analysis of the density", "program": "our DFT code", "known_error": "In our tests on over 100 crystals, our DFT code's and VASP's mean charges of an element differed by 0.01 e in the median, and by about 0.3 e at most, in perchlorates, where our DFT code's match a calculation with all the electrons."}, "notes": ["Sites are numbered by element in the order of the structure's list, and are given only where an element's atoms differ by 0.05 e or more.", "A Bader charge is not an oxidation state: in a salt it's usually smaller, and in an alloy it also counts how the atoms share the space.", "Our own script averages the atoms' charges, and gives any maximum of the density on a bond between two like atoms of a non-metal or metalloid to those atoms.", "Electrons between the atoms, as in an electride, count as an atom's unless the density has a maximum there."], "structure": {"cell": {"a": 3.723, "b": 8.837, "c": 16.281}, "sites": [["Ag", "4a", 0, 0, 0], ["Ag", "4c", 0, 0.3906, 0.25], ["Ag", "8f", 0, 0.3336, 0.6467], ["Se", "8f", 0, 0.3728, 0.0916], ["F", "4c", 0, 0.1013, 0.25]], "relaxed_in": "r²SCAN", "starting_structure": "a calculated one from the Alexandria database"}, "values": {"mean_charges_e": {"Ag": 0.45, "Se": -0.51, "F": -0.78}, "charges_of_unlike_sites_e": {"Ag1": 0.41, "Ag2": 0.45, "Ag3": 0.46}, "mean_basin_volumes_Å3": {"Ag": 18.6, "Se": 23.7, "F": 12.1}}, "ground_state": {"method": "r²SCAN", "program": "our DFT code", "energy_above_hull_meV_per_atom": 35, "magnetic_order": "none"}, "run_times": {"this_property": ["Our DFT code, r²SCAN single point with Bader charges (14 atoms, 320 k-points): 23 s on 16 vCPUs (Intel Xeon)."]}}